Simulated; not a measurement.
{"material": "amorphous Sn₆₈In₂₁Al₁₁ oxide", "nominal_atomic_percent": {"Al": 3.87, "In": 7.39, "O": 64.79, "Sn": 23.94}, "how_its_cells_were_made": "The learned potential PET-MAD-S 1.6 cooled 6 melts of about 100 atoms (starting temperature 3400 to 3700 K) at 75 to 81 K/ps, with its pressure corrected to DFT's, to 45% of their starting temperature, and then to 300 K in a few ps. VASP, in r²SCAN+rVV10 without spin, then relaxed each glass's atoms and volume at 0 K. Springs kept the hot anions from pairing. So fast a quench leaves more disorder than a real glass has, and the composition may really crystallise or unmix.", "cell": "Number 6 of 6. One cell's values scatter about the glass's.", "atoms_in_the_cell": {"Al": 4, "In": 8, "O": 66, "Sn": 24}, "structure": {"method": "A learned potential's quench, last relaxed in r²SCAN+rVV10 by our DFT code.", "cubic_cell_side_angstrom": 10.87, "positions_angstrom": {"Al": [[4.65, 7.26, 10.11], [5.62, 5.53, 2.12], [9.97, 7.13, 8.87], [4.94, 10.22, 3.49]], "In": [[1.78, 6.08, 9.49], [3.4, 8.09, 2.0], [0.81, 2.2, 4.84], [8.96, 4.59, 3.58], [7.64, 7.65, 0.96], [8.89, 7.43, 5.93], [1.9, 9.16, 10.03], [5.51, 7.54, 4.43]], "O": [[6.02, 9.56, 7.37], [1.44, 5.68, 3.81], [0.52, 4.03, 6.09], [10.29, 0.14, 8.91], [6.18, 1.61, 0.81], [7.82, 1.33, 3.03], [4.79, 0.27, 5.06], [7.61, 1.29, 7.75], [5.05, 9.5, 1.75], [1.01, 2.72, 9.04], [0.86, 1.43, 1.44], [10.68, 3.46, 0.68], [0.75, 7.87, 8.92], [10.26, 1.91, 6.8], [0.24, 9.71, 0.4], [2.94, 7.22, 0.1], [6.45, 7.02, 2.51], [7.66, 10.38, 9.59], [9.98, 6.05, 4.69], [2.71, 2.88, 3.99], [8.35, 9.51, 1.49], [8.37, 4.02, 5.62], [9.35, 8.56, 4.09], [4.66, 0.99, 2.71], [8.4, 3.65, 1.7], [8.69, 3.98, 8.83], [4.84, 3.8, 2.02], [10.33, 2.96, 3.53], [3.27, 4.6, 9.3], [3.47, 2.08, 0.07], [2.39, 0.08, 8.97], [3.84, 8.82, 3.97], [6.22, 8.08, 10.33], [4.68, 5.76, 5.45], [7.12, 6.62, 5.37], [9.62, 6.24, 1.98], [1.29, 8.39, 2.44], [6.75, 4.55, 3.37], [6.05, 4.29, 7.33], [2.36, 6.2, 7.34], [8.81, 8.97, 7.34], [2.41, 4.32, 0.99], [8.85, 1.29, 0.13], [5.23, 6.34, 8.65], [2.13, 1.25, 6.19], [5.14, 5.74, 0.37], [6.51, 9.52, 4.06], [7.72, 5.74, 10.78], [1.69, 0.04, 3.94], [6.12, 3.42, 9.82], [3.88, 8.71, 9.32], [10.61, 5.79, 9.93], [4.82, 1.24, 7.33], [5.2, 0.29, 9.74], [2.73, 10.16, 0.97], [10.07, 0.18, 2.84], [10.26, 6.19, 7.24], [5.75, 2.71, 4.87], [3.28, 3.64, 6.58], [0.92, 7.88, 5.19], [0.33, 10.39, 6.56], [4.05, 6.15, 2.83], [3.25, 9.29, 6.71], [8.0, 6.74, 8.19], [8.2, 0.13, 5.45], [9.02, 8.22, 10.0]], "Sn": [[4.39, 3.89, 10.82], [4.5, 0.34, 0.75], [6.17, 2.4, 2.75], [9.35, 10.2, 10.62], [4.11, 5.18, 7.39], [1.03, 10.42, 2.11], [1.53, 2.67, 0.06], [9.3, 0.07, 7.16], [10.81, 7.28, 3.33], [1.01, 5.96, 5.89], [4.18, 10.3, 8.16], [8.31, 10.19, 3.43], [6.39, 0.43, 6.28], [6.97, 5.13, 8.96], [3.91, 2.08, 5.62], [6.44, 4.65, 5.41], [2.85, 4.55, 2.94], [9.43, 4.89, 0.37], [7.26, 8.6, 8.71], [6.96, 1.44, 9.8], [1.87, 9.65, 5.46], [9.69, 3.89, 7.13], [9.63, 1.99, 1.88], [1.04, 1.07, 7.93]]}}, "density": {"method": "The volume that VASP's r²SCAN+rVV10 gave after the learned potential's quench.", "known_error": "It was 4% from the measured density (root mean square) in 45 oxide glasses and dense films.", "g_per_cm3": 6.38}, "thermal_conductivity": {"method": "Calculated by the harmonic theory of Allen and Feldman, in r²SCAN+rVV10 without spin, by our plane-wave PAW DFT code. That relaxed the cell's atoms again at its volume, to 0.003 eV/Å, and found its force constants by perturbation theory, at 500 eV and Γ. They were interpolated to 4×4×4 wavevectors, with the long-ranged forces of the Born charges. A mode's diffusivity sums its couplings to the others by the heat flux, and we gave that sum's delta function a Gaussian's standard deviation of 1.1 meV, which is four spacings of the lower half of the modes. The modes have Bose–Einstein statistics, and the structure is frozen at every temperature. Anharmonicity, the long free paths of sound waves, any electrons' heat and a film's interfaces are left out.", "known_error": "It usually reads low, and it failed its check on films. For about 55 bulk oxide glasses at room temperature, it gave a median 0.8 of the measured value, and 0.65 to 1.1 for eight in ten. About a quarter of those were measured as diffusivities, which we multiplied by our own heat capacities. For 19 oxide and nitride films the median was 0.8 too, but that range was 0.5 to 1.6, and it predicted the changes between one laboratory's films no better than assuming none. In–Zn and In–Ga–Zn oxides read 0.45 to 0.75, and no oxide of Hf or Zr could be checked. Other temperatures are nearly unchecked, and the cold values can be much lower still, as Si₃N₄'s was at 100 K.", "at_300_k_w_per_m_k": 0.759, "along_x_y_and_z_at_300_k_w_per_m_k": [0.773, 0.732, 0.771], "by_temperature_w_per_m_k": {"100 K": 0.399, "150 K": 0.539, "200 K": 0.638, "250 K": 0.709, "300 K": 0.759, "400 K": 0.821, "500 K": 0.856, "600 K": 0.876}}, "dielectric_response": {"method": "Perturbation theory in r²SCAN+rVV10 by our DFT code, on a shifted 2×2×2 mesh, with the ions' part from the harmonic modes at Γ. One soft mode can dominate that part in a cell.", "known_error": "These weren't themselves checked against measurements. In 356 oxide cells both constants were a median 2% above those of a method in VASP, whose static constant erred by about 25% against measured oxides. That one was 1.6 to 1.8 times too high for five of nine films with much La or Zr, and only 0.4 to 0.6 of the four highest measured constants, those of Nb₂O₅, SrTa₂O₆, LaLuO₃ and a bismuth borate.", "electronic_dielectric_constant": 4.2, "static_dielectric_constant": 14.8, "mean_born_charges_e": {"Al": 2.92, "In": 3.36, "O": -2.08, "Sn": 4.11}}, "run_times": ["r²SCAN+rVV10 relaxation, perturbation theory with a field and Allen–Feldman sums in our DFT code (102 atoms): 754 s on 16 vCPUs (AMD EPYC)."]}